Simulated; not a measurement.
{"formula": "MnFeRh6", "space_group": "P4/mmm", "property": "electric field gradients and quadrupole couplings", "method": {"name": "r²SCAN", "program": "dft", "known_error": "In our tests on 74 crystals, none a known magnet or with a U, 83 quadrupole couplings lay typically 10% from the measured ones, but small ones can be far off, and in four salts with nearly degenerate d orbitals Fe's Mössbauer splittings were mostly 1.6 to 3 times too large."}, "notes": ["The gradients are for atoms at rest. Vzz is the tensor's principal value of largest size. A coupling is the size of eQVzz/h, for the isotope's tabulated quadrupole moment Q (Stone, IAEA, INDC(NDS)-0833, 2021). A site's number counts its element's sites in the structure's order.", "The gradients are those of the magnetic state, whose order, uneven filling of the orbitals or slight distortion can give a site a gradient or an asymmetry that the structure's symmetry forbids. Where it makes a site's atoms differ, the largest is given. An NQR line leaves out the hyperfine field of that order, which would split it.", "The remaining notes are on the crystal's structure and ground state.", "r²SCAN puts the magnetic metals Cr, Fe and Co too low in energy beside many of their compounds, so one that has been made can seem unstable, most of all where that element is among its competing phases.", "r²SCAN can give a metal moments that are too large, or that the real one lacks, and can choose the wrong order."], "caution": "Some of these results are doubtful; see the notes after them.", "structure": {"cell": {"a": 3.786, "c": 7.584}, "sites": [["Mn", "1a", 0, 0, 0], ["Fe", "1b", 0, 0, 0.5], ["Rh", "1c", 0.5, 0.5, 0], ["Rh", "1d", 0.5, 0.5, 0.5], ["Rh", "4i", 0, 0.5, 0.253]], "relaxed_in": "r²SCAN", "starting_structure": "a calculated one from the Alexandria database"}, "values": {"sites": {"Mn": {"Vzz_1e21_V_per_m2": -0.54, "asymmetry": 0.0, "Vzz_axis": "along c", "isotope": "55Mn", "quadrupole_coupling_size_MHz": 4.28, "highest_NQR_line_MHz": 1.29}, "Fe": {"Vzz_1e21_V_per_m2": -1.01, "asymmetry": 0.0}, "Rh1": {"Vzz_1e21_V_per_m2": -1.04, "asymmetry": 0.0}, "Rh2": {"Vzz_1e21_V_per_m2": -0.78, "asymmetry": 0.0}, "Rh3": {"Vzz_1e21_V_per_m2": -0.88, "asymmetry": 0.76}}}, "ground_state": {"method": "r²SCAN", "program": "dft", "energy_above_hull_meV_per_atom": 20, "magnetic_order": "ferrimagnetic"}, "notes_on_the_results": {"notes": ["By Löwdin's projections, Mn's d orbitals hold 5.50 electrons, and dxy + dx²−y² − (dxz + dyz)/2 − dz² is −0.04, with z along the axis of Vzz. These counts move charge from anions to cations, so they compare only between sites with like neighbours, and to about 0.03 electron. A positive imbalance makes Vzz more positive, but uneven p orbitals, which aren't counted, often outweigh it.", "At Fe, Rh1, Rh2 and Rh3, a coarser mesh of k-points may change the gradient by up to a quarter, or by 0.04 × 10²¹ V/m² where it is small."]}, "run_times": {"this_property": ["r²SCAN single point with electric field gradients, 2 runs (8 atoms, spin-polarised): 41 s (1,690 k-points) and 76 s (3,584 k-points) on 16 vCPUs (AMD EPYC).", "r²SCAN single point (8 atoms, 810 k-points, spin-polarised): 90 s on 4 vCPUs (AMD EPYC).", "Together these used 37 vCPU-minutes."]}}